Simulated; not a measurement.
{"material": "amorphous SiO₂/largely crystalline HfO₂ with an oxide layer of 75% W and 25% Ce", "family": "dipole layers between amorphous silica and largely crystalline hafnia", "design": {"dopant": "W", "codopant": "Ce", "share": 25}, "added_cations_1e14_per_cm2": {"Ce": 1.81, "W": 5.44}, "method": "Learned potentials made this structure. NEP89 quenched the two films, and PET-MAD relaxed them, and then, with every mass set to 25 u, melted the middle of the stack at 5000 K, held it at 3200 K for 4.5 ps, cooled it to 1400 K in 9 ps and then to 100 K, and relaxed it. r²SCAN at 500 eV (PAW, Γ point, dipole correction) then relaxed it for up to 12 steps, towards 0.12 eV/Å. Atoms tagged 0 stayed where the potentials put them, and those tagged 2 moved as one body. The undoped stacks' and crystalline oxides' values were calculated beforehand in the DFT code, with the same PAW files. A threshold shift is the vacuum step of a blank, which is the same stack with a layer of HfO₂, less this stack's.", "check_against_measurements": "This method missed its check: for six elements, differences between mean shifts were 0.32 V off, where 0.25 was allowed and predicting no change gives 0.44. That supports a large change's direction, and not its size. The other quantities are unchecked. No measured shift was compared for Ce. No measured shift was compared for W.", "limits": "There is no silicon channel, gate metal or fixed charge, and the layer was put at the interface by hand. The potentials have no explicit long-range electrostatics. PET-MAD's energies favour large dipoles more than r²SCAN's do, so it probably exaggerates differences between layers. The slab's free faces can set its gap. The melt's height is fixed by an assumed volume for each oxide, which the added thickness mostly repeats.", "note": "This is one small glass. Its step scatters from glass to glass by 0.6 to 1.2 V, depending on the layer, so only the mean of many is a prediction. A state's shares are as the DFT code divides it among the atoms, and another division would give other shares.", "zero_of_the_shifts": "The blank only adds HfO₂ to HfO₂, which should shift nothing, yet its vacuum step lies 0.26 ± 0.05 V from that of the stack with no layer, for an unknown cause. So the zero of these shifts is unsure by about that much, and those from the blank were mostly more negative than the measured ones.", "threshold_shift_of_all_cells_V": {"mean": -0.38, "standard_error": 0.066, "cells": 123, "mean_from_the_stack_with_no_layer": -0.108}, "r2SCAN": {"vacuum_step_hafnia_less_silica_eV": -0.857, "slab_gap_eV": 1.847, "highest_filled_state_shares": {"O": 0.95, "Si": 0.0, "Hf": 0.04, "W": 0.0, "Ce": 0.0}, "lowest_empty_state_shares": {"O": 0.05, "Si": 0.0, "Hf": 0.0, "W": 0.0, "Ce": 0.95}, "threshold_shift_V": -0.539, "largest_force_left_eV_per_angstrom": 0.567, "dopants": {"Ce": {"effective_coordination_number": 6.06, "oxygen_bond_angstrom": 2.276, "share_of_its_oxygens_on_Si": 0.0, "share_of_its_oxygens_on_Hf": 0.86}, "W": {"effective_coordination_number": 4.45, "oxygen_bond_angstrom": 1.833, "share_of_its_oxygens_on_Si": 0.22, "share_of_its_oxygens_on_Hf": 0.48}}, "Si_O_Si_bridges": 45, "oxygens_on_one_Si": 6, "O_O_bonds": 0}, "structure_from_the_learned_potentials": {"cell_angstrom": [10.5, 10.5, 30.0], "elements": "O O Si O Si O O O O O Si Si O O O O O O O Si O O Si O O O O O Si O O O O Si O Si O Si O O Si O O O Si O O O Si O Si Si Si Si Si O O O O O O O O O Si Si Si Si O Si O Si O O O Hf O O O O O O O Hf Hf O O O O O Hf Hf O O O O O O Hf Hf O O Hf O Hf O O Hf Hf O Hf Hf O O Hf O Hf O O Hf O O O O O O Hf O Hf O O Hf O O O Hf O Hf Hf O O Hf Hf O O W O W O O O O O O O O Ce O O Ce O W O W O O O O O O O W O W", "tags": "111011001000011111000100110010101011101010011011010000000011000001111111212212121112222111212211112111111221122112221222212122221122111211222112111111111111111111111111111111", "positions_angstrom": [[2.072, 1.525, 10.072], [10.251, 4.635, 9.325], [1.255, 0.642, 9.022], [2.556, 7.418, 8.491], [1.964, 1.914, 11.611], [6.965, 0.888, 11.562], [2.048, 0.667, 7.664], [3.734, 3.728, 5.731], [1.298, 9.623, 9.612], [0.396, 8.59, 7.447], [4.088, 7.032, 8.141], [5.14, 9.681, 6.612], [4.251, 5.845, 7.054], [8.644, 9.439, 15.025], [4.225, 7.746, 12.133], [7.416, 3.642, 12.08], [0.117, 7.294, 9.62], [0.915, 5.746, 11.458], [7.866, 5.01, 7.342], [4.957, 4.532, 6.415], [5.914, 10.472, 7.814], [8.256, 10.489, 9.03], [1.022, 4.642, 8.304], [4.654, 8.32, 7.351], [10.351, 1.327, 8.629], [6.502, 9.137, 10.172], [7.579, 8.41, 7.642], [7.849, 2.363, 8.081], [7.977, 2.129, 11.836], [9.134, 9.117, 5.57], [8.773, 1.731, 13.178], [1.551, 3.405, 7.393], [7.014, 4.362, 9.669], [1.189, 8.236, 8.795], [5.801, 9.563, 12.837], [10.205, 5.922, 10.376], [4.813, 5.131, 14.803], [7.139, 3.821, 8.161], [3.658, 5.399, 11.456], [9.204, 5.132, 5.199], [2.223, 4.898, 10.987], [6.347, 9.361, 5.536], [3.873, 10.435, 5.939], [2.259, 4.883, 9.346], [4.545, 8.724, 13.388], [7.524, 7.031, 5.455], [6.219, 5.999, 11.62], [8.883, 2.188, 10.505], [2.306, 0.413, 6.081], [3.204, 1.316, 12.455], [7.704, 5.474, 5.793], [7.001, 9.549, 8.637], [0.225, 5.644, 5.586], [2.143, 3.384, 5.851], [7.676, 8.526, 6.017], [5.615, 3.677, 7.632], [6.231, 4.824, 5.387], [2.024, 1.841, 5.347], [4.817, 6.822, 9.57], [0.611, 5.822, 17.392], [0.423, 7.21, 5.13], [0.58, 5.734, 7.18], [1.295, 9.807, 5.415], [1.266, 4.502, 5.022], [0.193, 8.676, 5.855], [4.754, 6.533, 11.177], [7.365, 4.964, 11.114], [8.816, 1.487, 9.053], [8.742, 5.839, 11.04], [6.884, 9.764, 11.654], [3.383, 9.732, 13.924], [3.084, 0.824, 13.986], [9.157, 6.81, 23.144], [2.256, 10.475, 19.316], [7.408, 9.563, 24.917], [5.66, 8.274, 24.537], [7.529, 2.881, 20.985], [2.162, 4.29, 22.954], [5.466, 7.897, 19.123], [3.912, 1.88, 24.976], [6.592, 6.412, 16.634], [10.142, 7.673, 15.776], [5.599, 5.346, 19.274], [9.164, 3.032, 24.542], [0.409, 0.446, 23.443], [5.666, 4.282, 22.957], [0.413, 1.88, 24.971], [7.358, 5.397, 21.314], [0.266, 8.089, 20.835], [8.545, 2.528, 18.45], [9.158, 8.275, 24.536], [0.492, 6.535, 19.39], [3.905, 9.564, 24.912], [7.409, 7.123, 24.964], [0.205, 2.94, 20.628], [3.912, 0.094, 21.337], [3.951, 2.867, 21.178], [7.547, 8.18, 20.626], [7.409, 5.691, 23.437], [7.306, 1.347, 19.688], [7.39, 0.148, 21.386], [3.92, 8.078, 21.065], [5.671, 9.173, 20.83], [0.509, 5.408, 21.213], [2.126, 9.167, 20.816], [3.907, 7.125, 24.963], [3.91, 4.32, 24.909], [2.167, 3.893, 20.845], [9.204, 9.365, 20.912], [0.405, 9.566, 24.908], [3.908, 5.693, 23.437], [8.057, 2.849, 16.616], [9.136, 5.466, 19.317], [7.414, 1.878, 24.978], [3.91, 0.446, 23.449], [0.411, 4.321, 24.905], [3.92, 6.636, 19.546], [5.663, 9.533, 22.959], [2.16, 6.813, 23.139], [5.664, 3.028, 24.544], [2.162, 1.56, 23.155], [4.122, 1.145, 17.594], [5.659, 6.807, 23.147], [2.243, 5.077, 19.102], [2.157, 9.536, 22.954], [9.162, 4.285, 22.954], [2.162, 3.032, 24.54], [5.663, 1.557, 23.162], [3.975, 1.339, 19.726], [0.447, 0.124, 21.283], [9.16, 1.561, 23.158], [7.411, 0.444, 23.45], [5.647, 2.573, 19.32], [7.635, 8.948, 17.432], [9.512, 1.777, 15.563], [2.158, 8.277, 24.533], [9.028, 0.172, 19.427], [5.689, 4.04, 20.809], [0.409, 5.695, 23.432], [7.414, 4.319, 24.912], [9.154, 9.536, 22.957], [9.088, 4.207, 20.866], [10.307, 5.645, 15.421], [0.41, 7.125, 24.959], [6.597, 1.222, 16.456], [9.321, 8.937, 16.934], [3.608, 3.553, 16.888], [2.03, 4.416, 17.173], [0.063, 3.749, 14.006], [8.878, 4.559, 16.092], [1.77, 4.953, 15.449], [2.181, 7.679, 19.288], [6.15, 3.606, 16.571], [5.707, 0.073, 19.44], [0.577, 1.442, 12.295], [4.261, 1.618, 14.829], [0.485, 1.313, 19.102], [9.3, 6.572, 13.753], [8.223, 8.985, 12.236], [7.309, 6.777, 18.913], [0.343, 8.929, 13.267], [5.018, 2.126, 16.438], [0.904, 3.09, 17.297], [4.992, 6.426, 15.892], [4.902, 7.907, 14.757], [1.637, 1.291, 14.618], [2.041, 3.495, 11.703], [9.709, 7.9, 18.437], [10.319, 10.362, 17.199], [3.832, 5.391, 21.218], [3.744, 6.306, 17.216], [9.284, 8.391, 13.683], [2.333, 2.495, 19.352], [10.441, 2.029, 14.041]]}, "structure_after_r2SCAN": {"cell_angstrom": [10.5, 10.5, 30.0], "elements": "O O Si O Si O O O O O Si Si O O O O O O O Si O O Si O O O O O Si O O O O Si O Si O Si O O Si O O O Si O O O Si O Si Si Si Si Si O O O O O O O O O Si Si Si Si O Si O Si O O O Hf O O O O O O O Hf Hf O O O O O Hf Hf O O O O O O Hf Hf O O Hf O Hf O O Hf Hf O Hf Hf O O Hf O Hf O O Hf O O O O O O Hf O Hf O O Hf O O O Hf O Hf Hf O O Hf Hf O O W O W O O O O O O O O Ce O O Ce O W O W O O O O O O O W O W", "tags": "111011001000011111000100110010101011101010011011010000000011000001111111212212121112222111212211112111111221122112221222212122221122111211222112111111111111111111111111111111", "positions_angstrom": [[2.179, 1.484, 10.056], [10.246, 4.61, 9.306], [1.284, 0.639, 9.038], [2.556, 7.418, 8.491], [2.116, 1.886, 11.596], [7.033, 0.857, 11.577], [2.048, 0.667, 7.664], [3.734, 3.728, 5.731], [1.299, 9.617, 9.616], [0.396, 8.59, 7.447], [4.088, 7.032, 8.141], [5.14, 9.681, 6.612], [4.251, 5.845, 7.054], [8.599, 9.38, 14.903], [4.275, 7.819, 12.034], [7.474, 3.616, 12.097], [0.129, 7.276, 9.618], [0.889, 5.686, 11.441], [7.866, 5.01, 7.342], [4.957, 4.532, 6.415], [5.914, 10.472, 7.814], [8.266, 10.495, 8.998], [1.022, 4.642, 8.304], [4.654, 8.32, 7.351], [10.381, 1.33, 8.652], [6.546, 9.127, 10.174], [7.579, 8.41, 7.642], [7.849, 2.363, 8.081], [8.043, 2.104, 11.838], [9.134, 9.117, 5.57], [8.912, 1.668, 13.118], [1.551, 3.405, 7.393], [6.98, 4.316, 9.678], [1.189, 8.236, 8.795], [5.981, 9.463, 12.868], [10.191, 5.897, 10.355], [4.998, 5.014, 14.55], [7.139, 3.821, 8.161], [3.624, 5.463, 11.466], [9.204, 5.132, 5.199], [2.226, 4.891, 10.974], [6.347, 9.361, 5.536], [3.873, 10.435, 5.939], [2.264, 4.886, 9.335], [4.637, 8.722, 13.331], [7.524, 7.031, 5.455], [6.207, 5.956, 11.624], [8.908, 2.194, 10.486], [2.306, 0.413, 6.081], [3.403, 1.394, 12.437], [7.704, 5.474, 5.793], [7.001, 9.549, 8.637], [0.225, 5.644, 5.586], [2.143, 3.384, 5.851], [7.676, 8.526, 6.017], [5.615, 3.677, 7.632], [6.231, 4.824, 5.387], [2.024, 1.841, 5.347], [4.846, 6.799, 9.546], [0.683, 5.705, 17.033], [0.423, 7.21, 5.13], [0.58, 5.734, 7.18], [1.295, 9.807, 5.415], [1.266, 4.502, 5.022], [0.193, 8.676, 5.855], [4.768, 6.539, 11.154], [7.357, 4.926, 11.112], [8.834, 1.489, 9.04], [8.707, 5.825, 10.966], [7.001, 9.73, 11.647], [3.541, 9.78, 13.868], [3.327, 0.887, 13.975], [9.073, 6.334, 22.75], [2.171, 10.114, 18.964], [7.323, 9.086, 24.524], [5.576, 7.798, 24.144], [7.315, 2.397, 20.558], [2.077, 3.814, 22.56], [5.415, 7.506, 18.815], [3.827, 1.404, 24.582], [6.679, 6.355, 16.415], [9.848, 7.471, 15.54], [5.482, 4.949, 18.932], [9.079, 2.555, 24.148], [0.325, -0.03, 23.049], [5.581, 3.806, 22.563], [0.329, 1.404, 24.577], [7.298, 4.929, 20.872], [0.18, 7.68, 20.509], [8.676, 2.424, 18.377], [9.074, 7.798, 24.142], [0.392, 6.202, 19.058], [3.82, 9.088, 24.518], [7.324, 6.646, 24.57], [0.178, 2.509, 20.378], [3.813, -0.348, 20.954], [3.906, 2.418, 20.77], [7.472, 7.758, 20.335], [7.325, 5.215, 23.044], [7.213, 0.909, 19.172], [7.298, -0.273, 20.938], [3.841, 7.663, 20.744], [5.588, 8.786, 20.462], [0.437, 4.985, 20.819], [2.045, 8.776, 20.456], [3.822, 6.648, 24.57], [3.825, 3.843, 24.516], [2.09, 3.523, 20.477], [9.126, 8.974, 20.507], [0.32, 9.089, 24.514], [3.823, 5.217, 23.044], [8.206, 2.794, 16.51], [9.107, 5.055, 18.931], [7.329, 1.402, 24.585], [3.826, -0.03, 23.056], [0.327, 3.845, 24.511], [3.836, 6.282, 19.229], [5.579, 9.056, 22.565], [2.076, 6.336, 22.746], [5.579, 2.552, 24.15], [2.078, 1.084, 22.762], [4.018, 0.807, 17.246], [5.575, 6.33, 22.754], [2.181, 4.783, 18.783], [2.072, 9.06, 22.56], [9.077, 3.809, 22.56], [2.078, 2.556, 24.146], [5.578, 1.081, 22.768], [3.831, 0.901, 19.328], [0.371, -0.308, 20.899], [9.076, 1.085, 22.764], [7.326, -0.033, 23.057], [5.502, 2.24, 18.706], [7.548, 9.108, 17.292], [9.616, 1.635, 15.499], [2.074, 7.8, 24.139], [9.001, -0.102, 19.09], [5.573, 3.597, 20.419], [0.324, 5.219, 23.038], [7.33, 3.842, 24.518], [9.069, 9.06, 22.563], [8.982, 3.664, 20.397], [10.386, 5.509, 15.104], [0.325, 6.649, 24.566], [6.778, 1.112, 16.733], [9.155, 8.805, 16.749], [3.717, 3.384, 16.768], [2.126, 4.288, 16.818], [0.171, 3.612, 13.88], [8.952, 4.464, 15.808], [1.916, 4.868, 15.113], [2.102, 7.341, 18.951], [6.336, 3.53, 16.446], [5.572, -0.284, 19.082], [0.746, 1.328, 12.266], [4.563, 1.593, 14.81], [0.438, 0.999, 18.751], [9.585, 6.507, 13.396], [8.374, 8.965, 12.155], [7.24, 6.285, 18.732], [0.442, 9.004, 13.338], [5.163, 2.005, 16.551], [0.967, 2.993, 16.918], [5.066, 6.27, 15.687], [4.882, 7.796, 14.653], [1.854, 1.319, 14.586], [2.093, 3.47, 11.663], [9.47, 7.612, 18.203], [10.409, 10.021, 16.966], [3.754, 4.956, 20.864], [3.75, 6.059, 16.944], [9.407, 8.316, 13.613], [2.248, 2.16, 18.979], [10.593, 1.893, 13.99]]}, "run_times": ["melt and quench of 2 cells with the learned potential PET-MAD, 64 runs (174 atoms): 2,205 to 5,605 s each on 4 vCPUs (AMD EPYC, Intel Xeon).", "r²SCAN relaxation, 128 runs (174 atoms): 479 to 16,549 s each on 16 vCPUs (AMD EPYC, Intel Xeon).", "HSE06 single point, 4 runs (174 atoms): 662 to 1,140 s each on 16 vCPUs (AMD EPYC, Intel Xeon)."]}